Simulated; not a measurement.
{"formula": "FrBe2(BO3)F2", "space_group": "R32", "property": "relaxed structure and formation energy", "method": {"name": "r²SCAN", "program": "dft", "known_error": "On oxides and halides in our tests, it missed measured formation enthalpies by 0.07 eV per atom and volumes by 1% on average."}, "notes": ["A learned potential took the relaxation's first steps, and DFT finished it. No distortion of lower symmetry was looked for, except any that an order of spins or orbitals brings, so the crystal may be unstable against one.", "The values with spin–orbit coupling rest on a further run, with no atom moved. All the others leave it out.", "The hull is built from a list of measured and predicted phases of these elements, in the same method. Most of those were relaxed by a learned potential and then loosely by DFT, which in a few left the potential's cell as it was.", "Our list of phases has no other structure of this formula, so none was compared.", "Nearly all the compounds of Fr from which the hull is built are copies of like elements' compounds, so a missing competing phase is likelier than usual.", "Francium has no stable isotope, so this crystal is radioactive.", "The gap in r²SCAN is typically 20 to 30% too narrow, by our tests."], "values": {"formation_energy_eV_per_atom": -3.019, "energy_above_hull_meV_per_atom": 0, "band_gap_eV": 6.18, "gap_is_direct": false, "least_direct_gap_eV": 6.2, "density_g_per_cm3": 4.43, "volume_Å3_per_atom": 14.08, "magnetic_order": "none", "formation_energy_with_spin_orbit_eV_per_atom": -3.019, "band_gap_with_spin_orbit_eV": 6.16, "least_direct_gap_with_spin_orbit_eV": 6.19, "dimensions_of_bonding": 3, "is_polar": false, "nearest_neighbours_Å": {"B–O": 1.37, "Be–F": 1.53, "Fr–F": 3.03}, "neighbours": {"Fr": "6 F at 3.03 Å [FrF₆ octahedron, angles 85 to 95°]", "Be": "1 F at 1.53 Å and 3 O at 1.64 Å [BeFO₃ tetrahedron]", "B": "3 O at 1.37 Å", "O": "1 B at 1.37 Å and 2 Be at 1.64 Å", "F": "1 Be at 1.53 Å and 3 Fr at 3.03 Å"}, "shortest_distances_of_other_pairs_Å": {"Be–Be": 2.8}, "lowest_mixture_of_other_formulas": [{"formula": "FrBe4(BO3)3", "space_group": "Pnma", "share_of_atoms": 0.378, "formation_energy_eV_per_atom": -2.765, "structure_is_by_analogy": true}, {"formula": "Fr2BeF4", "space_group": "Pnma", "share_of_atoms": 0.311, "formation_energy_eV_per_atom": -3.257, "structure_is_by_analogy": true}, {"formula": "Be2(BO3)F", "space_group": "R-3c", "share_of_atoms": 0.311, "formation_energy_eV_per_atom": -3.008, "structure_is_from": "the Materials Project"}], "energy_above_that_mixture_meV_per_atom": -25}, "structure": {"cell": {"a": 4.464, "c": 22.026}, "sites": [["Fr", "3a", 0, 0, 0], ["Be", "6c", 0, 0, 0.1915], ["B", "3b", 0, 0, 0.5], ["O", "9e", 0.6923, 0, 0.5], ["F", "6c", 0, 0, 0.2612]], "relaxed_in": "r²SCAN", "before_relaxation": {"source": "a guess, made by putting other elements into another crystal's structure, with its cell estimated from like compounds, by learned potentials and a fit to DFT's volumes", "space_group": "R32", "cell": {"a": 4.479, "c": 22.069}, "sites": [["Fr", "3a", 0, 0, 0], ["Be", "6c", 0, 0, 0.1923], ["B", "3b", 0, 0, 0.5], ["O", "9e", 0.6911, 0, 0.5], ["F", "6c", 0, 0, 0.2627]]}}, "notes_on_the_results": {"notes": ["Through its 3 O and 1 F, Be shares corners with 3 Be (Be–O–Be 117°) and 3 B. Through its 3 O, B shares corners with 6 Be. That count leaves out Fr.", "The formation energy is relative to bcc Fr (a calculated form, as the solid has never been made), hcp Be, α-rhombohedral B, O₂ molecules and F₂ molecules.", "The relaxed crystal is itself among the listed phases, one built by analogy with a form of CsBe₂BO₃F₂.", "No moments survive from a start with parallel spins.", "The band gap is indirect, from a point near k = (0, 0, 1.17) to Γ. The least direct gap lies at Γ. Here k is in the reciprocal axes of the conventional cell."]}, "run_times": {"relaxation_and_ground_state": ["The learned potential PET-MAD, first guess at the structure, which DFT may not use (9 atoms): 12 s on 4 vCPUs (AMD EPYC).", "r²SCAN single point, 3 runs (9 atoms): from 5 s (49 k-points) to 21 s (338 k-points) on 4 vCPUs (Intel Xeon), summing to 44 s.", "r²SCAN relaxation (9 atoms, 75 k-points, 6 steps): 32 s on 4 vCPUs (Intel Xeon).", "r²SCAN single point with band energies, 2 runs (9 atoms, 75 k-points): 10 s (bands at 10 k-points) and 17 s (bands at 68 k-points) on 4 vCPUs (Intel Xeon).", "r²SCAN+SOC single point with band energies (9 atoms, 49 k-points, bands at 10 k-points): 20 s on 4 vCPUs (Intel Xeon).", "Together these used 9.0 vCPU-minutes."]}}